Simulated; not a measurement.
{"formula": "Rb2Pu2O5", "space_group": "P4/mmm", "property": "magnetic ground state among collinear orders", "method": {"name": "r²SCAN", "program": "dft", "known_error": "On compounds of Ce, Yb and the actinides in our tests, it told rightly whether a magnet has a net moment or is an antiferromagnet in 29 of 41, and gave moments to 30 of 43 that have no magnetic order."}, "notes": ["The moments are spins alone, and a site's is that within a sphere whose radius is about 0.4 of its atom's shortest bond.", "A label such as O1 counts that element's sites, in the structure's order.", "The values with spin–orbit coupling rest on a further run, with no atom moved and the spins started along c. All the others leave it out. A small change in an actinide's spin doesn't show that the coupling matters little.", "A partly filled 5f shell has several states in r²SCAN, and a calculation can end in one that is up to 0.1 eV per atom above the lowest, with another gap and another ranking of the magnetic orders.", "The moments on plutonium are the spins alone, without the orbital moment, which opposes the spin and is usually as large or larger. The real moments on plutonium, and their order, may be quite different, or they may vanish.", "r²SCAN puts the filled 5f levels of plutonium too high and the empty ones too low, so the real gap may be much wider than r²SCAN's, as it was by 1.5 to 2 eV in our tests of three dioxides.", "The ground state's two gaps alone don't show whether spin–orbit coupling has inverted the bands.", "With spin–orbit coupling a gap in r²SCAN is usually too narrow, unless the bands are inverted, so it needn't be nearer the real one than the gap without."], "caution": "Some of these results are doubtful; see the notes after them.", "values": {"magnetic_order": "antiferromagnetic", "kind_of_order_is_decided_in_this_method": true, "net_moment_μB_per_formula_unit": 0.0, "site_moments_μB": {"Pu": [3.47, -3.47], "O1": [0.08, -0.08], "O2": [0.12, -0.12, 0.05, -0.05]}, "with_spin_orbit": {"sizes_of_spin_moments_μB": {"Pu": 3.29}}, "without_it_on_the_same_k_points": {"sizes_of_spin_moments_μB": {"Pu": 3.47}}, "list_of_orders_from_another_structure_or_filling": [{"order": "the ground state's order (spins opposed in none of the Pu–Pu pairs at 4.29 Å, none at 4.32 Å and all at 4.77 Å)", "energy_meV_per_magnetic_atom": -6.6}, {"order": "spins opposed in all of the Pu–Pu pairs at 4.29 Å, none at 4.32 Å and all at 4.77 Å", "energy_meV_per_magnetic_atom": -6.1}, {"order": "parallel spins", "energy_meV_per_magnetic_atom": 0}, {"order": "spins opposed in none of the Pu–Pu pairs at 4.29 Å, half at 4.32 Å and all at 4.77 Å", "energy_meV_per_magnetic_atom": 27}, {"order": "spins opposed in all of the Pu–Pu pairs at 4.29 Å, all at 4.32 Å and none at 4.77 Å", "energy_meV_per_magnetic_atom": 40}]}, "structure": {"cell": {"a": 4.316, "c": 9.051}, "sites": [["Rb", "1a", 0, 0, 0], ["Rb", "1b", 0, 0, 0.5], ["Pu", "2h", 0.5, 0.5, 0.2368], ["O", "1c", 0.5, 0.5, 0], ["O", "4i", 0, 0.5, 0.2709]], "relaxed_in": "r²SCAN", "starting_structure": "a calculated one from the Materials Project"}, "ground_state": {"method": "r²SCAN", "program": "dft", "energy_above_hull_meV_per_atom": 127}, "notes_on_the_results": {"notes": ["By their coarse meshes of k-points, the list's energies can be several meV off.", "The runs in the list of orders had another structure, spin state or filling of the orbitals than the ground state, so their energies don't measure the coupling of its spins.", "Spins are parallel out to 4.32 Å, and opposed in all of the Pu–Pu pairs at 4.77 Å and in none at 6.08 Å. The spins form (001) layers 4.3 to 4.8 Å apart, two up and two down. The pairs that O bridges at over 140° are Pu–O–Pu at 4.29 Å (180°) and 4.32 Å (164°), all parallel.", "This is the lowest state found from 24 collinear starts. The list's distances and energies, per Pu, are from rougher runs with fewer k-points, on one structure close to the final one. With the two compared states relaxed and with the full k-points, this state lies 6.5 meV per Pu below parallel spins. The list leaves out further states, from +33 up.", "Parallel spins gain 91 meV per Pu on leaving the crystal's symmetry, under which the electrons share a degenerate level's orbitals equally. That comes from filling some of those orbitals rather than others, together with the distortion, and mostly from the filling if the atoms hardly move. The comparison of the orders allows for it.", "Spin–orbit coupling, which the search of orders leaves out, splits an f shell's levels by itself, so the real crystal may gain nothing by distorting.", "A distortion to a lower symmetry shifts atoms by up to 0.06 Å, which is averaged out in the structure that is given."]}}